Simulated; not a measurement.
{"formula": "C7H10AgClN2O4", "space_group": "P-1", "property": "relaxed structure and formation energy", "method": {"name": "r²SCAN+rVV10", "program": "dft", "known_error": "On molecular and organic crystals with hydrogen in our tests, none with a Hubbard U, it put 14 formation energies 0.1 eV per atom below their measured enthalpies, and made volumes 5% too small, on average. Its competing phases and elements may have used any of our builds. Put on one zero, their energies agreed within 0.13 meV per atom in nine of ten, but about one magnetic run in fifty ended in another state."}, "notes": ["The hull is built from a list of measured and predicted phases of these elements, in the same method. Most of those were relaxed by a learned potential and then loosely by DFT, which in a few left the potential's cell as it was.", "In our tests the cohesive energies of 22 transition metals missed by 0.4 eV per atom on average, and a compound carries its elements' errors in proportion.", "The formation energy leaves out zero-point energy, which matters with so much hydrogen, and in our tests those of compounds rich in N–H bonds lay 0.06 to 0.19 eV per atom below their measured enthalpies.", "The cohesive energy is relative to free atoms, and not to free molecules.", "An organic compound can lie far above the hull and still keep, since its bonds change only over high barriers.", "The groups are judged by their atoms' distances, and leave out bonds to metals.", "A label such as C1 counts that element's sites, in the structure's order.", "The formation energy is relative to fcc Ag, graphite, O₂ molecules, N₂ molecules, H₂ molecules and Cl₂ molecules.", "Our list of phases has no other structure of this formula, so none was compared.", "r²SCAN+rVV10 puts Cu's and Ag's filled d levels too high, so such a compound's gap is typically 0.6 to 1.1 eV too narrow, and can close."], "values": {"formation_energy_eV_per_atom": -0.126, "energy_above_hull_meV_per_atom": 535, "cohesive_energy_eV_per_atom": 4.24, "band_gap_eV": 2.93, "gap_is_direct": false, "least_direct_gap_eV": 3.0, "density_g_per_cm3": 2.3, "volume_Å3_per_atom": 9.51, "magnetic_order": "none", "covalent_groups_of_non_metals_per_formula_unit": {"C7H10N2": 1, "ClO4": 1}, "dimensions_of_bonding": 0, "is_polar": false, "nearest_neighbours_Å": {"N–H": 1.02, "C–H": 1.08, "C–N": 1.34, "O–Cl": 1.44, "Ag–N": 2.14}, "neighbours": {"Ag": "2 N at 2.14 and 2.15 Å (170° apart), 2 O at 2.86 and 2.91 Å and 1 Ag at 2.97 Å [AgN₂O₂, all to one side, with angles of 74 to 170°; 1 more O at 3.46 Å]", "C1, C3 and C4": "1 H at 1.08 Å and 2 C at 1.38 to 1.39 Å (C–C–C 119°)", "C2": "1 N at 1.35 Å and 2 C at 1.39 and 1.50 Å", "C5": "1 H at 1.08 Å, 1 N at 1.34 Å and 1 C at 1.38 Å (N–C–C 122°)", "C6": "2 H at 1.09 Å (108° apart) and 2 C at 1.50 and 1.52 Å (C–C–C 112°)", "C7": "2 H at 1.09 and 1.10 Å (108° apart), 1 N at 1.48 Å and 1 C at 1.52 Å (N–C–C 111°)", "O1 and O3": "1 Cl at 1.45 to 1.46 Å", "O2 and O4": "1 Cl at 1.44 to 1.45 Å and 1 Ag at 2.86 to 2.91 Å (Cl–O–Ag 133 to 147°)", "N1": "2 C at 1.34 and 1.35 Å (119° apart) and 1 Ag at 2.14 Å", "N2": "2 H at 1.02 Å (107° apart), 1 C at 1.48 Å and 1 Ag at 2.15 Å (C–N–Ag 115°)", "H1, H4, H5, H6, H7, H8, H9 and H10": "1 C at 1.08 to 1.10 Å", "H2 and H3": "1 N at 1.02 Å, facing 1 O at 2.06 to 2.21 Å (N–H···O 163 to 167°)", "Cl": "4 O (1 at 1.44, 2 at 1.45 and 1 at 1.46 Å)"}, "shortest_distances_of_other_pairs_Å": {"Ag–C": 3.01}, "lowest_mixture_of_other_formulas": [{"formula": "NH4HCO3", "space_group": "Pccn", "share_of_atoms": 0.4, "formation_energy_eV_per_atom": -0.965, "structure_is_from": "the Materials Project"}, {"formula": "NH4Cl", "space_group": "P-43m", "share_of_atoms": 0.24, "formation_energy_eV_per_atom": -0.706, "structure_is_from": "the Materials Project"}, {"formula": "C", "share_of_atoms": 0.23}, {"formula": "H2O", "space_group": "R-3", "share_of_atoms": 0.06, "formation_energy_eV_per_atom": -1.067, "structure_is_from": "the Materials Project"}, {"formula": "Ag", "share_of_atoms": 0.04}, {"formula": "CO2", "space_group": "Pa-3", "share_of_atoms": 0.03, "formation_energy_eV_per_atom": -1.384, "structure_is_from": "the Materials Project"}], "energy_above_that_mixture_meV_per_atom": 535}, "structure": {"cell": {"a": 7.916, "b": 7.931, "c": 8.328, "alpha": 97.84, "beta": 96.15, "gamma": 111.38}, "sites": [["Ag", "2i", 0.113, 0.4159, 0.0871], ["C", "2i", 0.0689, 0.8817, 0.6858], ["C", "2i", 0.0762, 0.9289, 0.1888], ["C", "2i", 0.0884, 0.0829, 0.3], ["C", "2i", 0.2358, 0.0031, 0.7794], ["C", "2i", 0.2395, 0.1563, 0.8835], ["C", "2i", 0.2436, 0.8878, 0.1691], ["C", "2i", 0.2957, 0.8011, 0.3087], ["O", "2i", 0.2201, 0.4227, 0.6063], ["O", "2i", 0.3288, 0.6242, 0.8663], ["O", "2i", 0.4364, 0.7266, 0.6281], ["O", "2i", 0.472, 0.4925, 0.2605], ["N", "2i", 0.0865, 0.1887, 0.9007], ["N", "2i", 0.1545, 0.6165, 0.3046], ["H", "2i", 0.0615, 0.7604, 0.6029], ["H", "2i", 0.0315, 0.6239, 0.3221], ["H", "2i", 0.1958, 0.5642, 0.3998], ["H", "2i", 0.2208, 0.1746, 0.3714], ["H", "2i", 0.2203, 0.7962, 0.0511], ["H", "2i", 0.3155, 0.8919, 0.4268], ["H", "2i", 0.3598, 0.9769, 0.7728], ["H", "2i", 0.3587, 1.0165, 0.1702], ["H", "2i", 0.367, 0.2565, 0.9571], ["H", "2i", 0.4247, 0.7839, 0.2986], ["Cl", "2i", 0.3796, 0.5705, 0.7106]], "relaxed_in": "r²SCAN+rVV10", "before_relaxation": {"source": "a measured one from the Crystallography Open Database", "space_group": "P-1", "cell": {"a": 7.993, "b": 8.099, "c": 8.473, "alpha": 98.29, "beta": 97.99, "gamma": 110.49}, "sites": [["Ag", "2i", 0.12, 0.4138, 0.0887], ["C", "2i", 0.0627, 0.8861, 0.6848], ["C", "2i", 0.0772, 0.9255, 0.19], ["C", "2i", 0.092, 0.0772, 0.3007], ["C", "2i", 0.2303, 0.0035, 0.7801], ["C", "2i", 0.2366, 0.1531, 0.8848], ["C", "2i", 0.2427, 0.8823, 0.172], ["C", "2i", 0.2976, 0.797, 0.3087], ["O", "2i", 0.2134, 0.4271, 0.6073], ["O", "2i", 0.3184, 0.6206, 0.8671], ["O", "2i", 0.4306, 0.7207, 0.6408], ["O", "2i", 0.4857, 0.4969, 0.2498], ["N", "2i", 0.0861, 0.1884, 0.9023], ["N", "2i", 0.1593, 0.6153, 0.3006], ["H", "2i", 0.0544, 0.7822, 0.6108], ["H", "2i", 0.059, 0.617, 0.311], ["H", "2i", 0.195, 0.576, 0.387], ["H", "2i", 0.2072, 0.155, 0.3659], ["H", "2i", 0.217, 0.7987, 0.0662], ["H", "2i", 0.3126, 0.8755, 0.4149], ["H", "2i", 0.3382, 0.9809, 0.773], ["H", "2i", 0.3457, 0.9944, 0.1716], ["H", "2i", 0.3516, 0.235, 0.9475], ["H", "2i", 0.4164, 0.7873, 0.3013], ["Cl", "2i", 0.3703, 0.5678, 0.7168]]}}, "measured": ["Measured at 100 K: a = 7.993 Å, b = 8.099 Å, c = 8.473 Å, α = 98.29°, β = 97.99° and γ = 110.49° (Khan et al., Acta Crystallographica C, 2005; COD 2014797). The relaxed volume is 4.5% smaller. In the measured cell, the relaxed fractional coordinates put every atom but H within 0.15 Å of its measured place, and every H within 0.27 Å. A measured place of H is often rough, above all where it was found with X-rays, which hardly see H and put it too near the atom that it is bonded to."], "notes_on_the_results": {"notes": ["DFT reaches this structure both by itself and after a learned potential has taken the relaxation's first steps. No distortion of lower symmetry was looked for, except any that an order of spins or orbitals brings, so the crystal may be unstable against one.", "Through its 2 O and 2 N, Ag shares corners with 2 Cl. Through its 4 O, Cl shares corners with 2 Ag. That count leaves out C.", "The strongest bonds, judged by their lengths, form separate Ag₂C₁₄N₄H₂₀ and ClO₄ groups, and the shortest contact between those is O–H at 2.06 Å. Between atoms other than H it is Ag–O at 2.86 Å.", "No moments survive from a start with parallel spins.", "The band gap is indirect, from Γ to the zone-boundary point k = (0, 0.5, −0.5). The least direct gap lies at the zone-boundary point k = (0, 0.5, −0.5). Here k is in the reciprocal axes of the conventional cell."]}, "run_times": {"relaxation_and_ground_state": ["The learned potential PET-MAD, first guess at the structure, which DFT may not use (50 atoms): 34 s on 4 vCPUs (AMD EPYC).", "r²SCAN+rVV10 single point, 2 runs (50 atoms, 3×3×3 k-mesh, spin-polarised): 13 to 43 s each on 16 vCPUs.", "r²SCAN+rVV10 relaxation, 5 runs (50 atoms): from 15 s (96 k-points, 2 steps) to 58 s (3×3×3 k-mesh, 16 steps) on 16 vCPUs, summing to 2.1 min.", "r²SCAN+rVV10 single point with band energies, 2 runs (50 atoms, 3×3×3 k-mesh): 9 s (bands at 23 k-points) and 23 s (bands at 105 k-points) on 16 vCPUs (AMD EPYC).", "Together these used 60 vCPU-minutes."]}}